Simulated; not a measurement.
{"formula": "Y4Ir3Pd", "space_group": "P4/mmm", "property": "magnetic ground state among collinear orders", "method": {"name": "r²SCAN", "program": "dft", "known_error": "On metals with no moment on V to Ni or in an f shell in our tests, it told rightly whether a magnet has a net moment or is an antiferromagnet in 4 of 7, gave moments to 7 of 18 that have no magnetic order, and made weak magnets' moments several times too large."}, "notes": ["The moments are spins alone, and a site's is that within a sphere whose radius is about 0.4 of its atom's shortest bond.", "A label such as Ir1 counts that element's sites, in the structure's order.", "The values with spin–orbit coupling rest on a further run, with no atom moved and the spins started along c. All the others leave it out.", "The polarisation is averaged over about 0.1 eV."], "caution": "Some of these results are doubtful; see the notes after them.", "structure": {"cell": {"a": 4.83, "c": 6.946}, "sites": [["Y", "4i", 0, 0.5, 0.2466], ["Ir", "1a", 0, 0, 0], ["Ir", "1b", 0, 0, 0.5], ["Ir", "1c", 0.5, 0.5, 0], ["Pd", "1d", 0.5, 0.5, 0.5]], "relaxed_in": "r²SCAN", "starting_structure": "a calculated one from the Alexandria database"}, "values": {"magnetic_order": "ferromagnetic", "kind_of_order_is_decided_in_this_method": false, "net_moment_μB_per_formula_unit": 0.38, "magnetisation_T": 0.027, "site_moments_μB": {"Ir1": 0.25, "Ir3": 0.23}, "spin_polarisation_at_fermi_level_percent": 3, "with_spin_orbit": {"sizes_of_spin_moments_μB": {"Ir": {"from": 0.07, "to": 0.3}}, "net_spin_moment_μB_per_formula_unit": 0.43}, "without_it_on_the_same_k_points": {"sizes_of_spin_moments_μB": {"Ir": {"from": 0.06, "to": 0.33}}, "net_spin_moment_μB_per_formula_unit": 0.46}, "list_of_orders": [{"order": "parallel spins", "energy_meV_per_magnetic_atom": 0}, {"order": "spins opposed in none of the Ir1–Ir3 pairs at 3.42 Å and all of the Ir1–Ir1 pairs at 6.95 Å", "energy_meV_per_magnetic_atom": 2.3}, {"order": "spins opposed in half of the Ir1–Ir3 pairs at 3.42 Å and none of the Ir1–Ir1 pairs at 6.95 Å (0.2 μB on only half of the Ir)", "energy_meV_per_magnetic_atom": 6.7}]}, "ground_state": {"method": "r²SCAN", "program": "dft", "energy_above_hull_meV_per_atom": 2}, "notes_on_the_results": {"notes": ["By their coarse meshes of k-points, the list's energies can be several meV off.", "The magnetic order is undecided, since the lowest states are too close to rank with confidence. One of them has opposed spins and no net moment, and the values are for another. DFT often gives a metal weak moments that the real one lacks, so this one's may not be real.", "This is the lowest state found from ten collinear starts. The list's distances and energies, per magnetic atom, are from rougher runs with fewer k-points, on the structure relaxed from parallel spins. With the full k-points, and relaxed only where that promised a gain, the best other state lies 0.4 meV per magnetic atom higher. The list leaves out the state without moments, which lies at +9.5. The atoms that count as magnetic here are 2/3 of the Ir."]}}